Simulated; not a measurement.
{"formula": "SiTe2", "space_group": "Ibam", "property": "refractive index and optical absorption", "method": {"name": "r²SCAN+rVV10 by independent particles, moved to HSE06's gap, without excitons, local fields, phonons or spin–orbit coupling", "program": "dft", "known_error": "In our tests on 54 crystals with direct gaps over 1.2 eV, it missed the refractive index measured below the gap by 3% on average, while Abbe numbers were about a quarter too high, and absorption near the edge was often only half the measured."}, "notes": ["Coordinates of k are in the reciprocal axes of the conventional cell.", "The remaining notes are on the crystal's structure and ground state.", "With spin–orbit coupling a gap in r²SCAN+rVV10 is usually too narrow, so it needn't be nearer the real one than the gap without."], "caution": "Some of these results are doubtful; see the notes after them.", "values": {"refractive_index_at_long_wavelengths": 2.8, "electronic_permittivity": 7.83, "refractive_index_at_589_nm": 3.26, "refractive_index_at_589_nm_by_polarisation": {"along a": 3.0, "along b": 3.13, "along c": 3.63}, "birefringence_at_long_wavelengths": 0.435, "birefringence_at_589_nm": 0.639, "abbe_number": null, "onset_of_direct_absorption_at_1_per_μm_eV": 1.81, "onset_above_band_gap_eV": 1.04, "onset_of_direct_absorption_at_10_per_μm_eV": 2.39, "direct_absorption_at_589_nm_per_μm": 2.8, "efficiency_of_an_ideal_solar_cell_0.5_μm_thick_by_direct_absorption_percent": 11.2}, "structure": {"cell": {"a": 6.79, "b": 9.488, "c": 6.438}, "sites": [["Si", "4a", 0, 0, 0.25], ["Te", "8j", 0.2185, 0.1326, 0]], "relaxed_in": "r²SCAN+rVV10", "starting_structure": "a guess, made by putting other elements into a known structure and scaling its cell"}, "ground_state": {"method": "r²SCAN+rVV10", "program": "dft", "energy_above_hull_meV_per_atom": 32, "magnetic_order": "none"}, "notes_on_the_results": {"notes": ["Every transition is moved up by 0.46 eV, which makes the least direct gap 0.90 eV, as in HSE06. The band gap in HSE06 is 0.77 eV, and without phonons nothing is absorbed between the two.", "The transition across r²SCAN+rVV10's least direct gap, at the zone-boundary point k = (0, 1, 0), is weak: its Kane energy 2|p|²/m is 0.02 eV, as a mean over polarisations (0.00 along a, 0.00 along b and 0.05 along c). The first transition at that point whose mean Kane energy is 1 eV or more lies 2.51 eV higher.", "Direct absorption that is under 1 per μm, but can still matter in a thick piece, begins at the least direct gap of 0.90 eV.", "Some polarisation reaches 1 per μm at 1.47 eV, and at 1.87 eV all of them do, a spread of 0.40 eV. By axis, it is first reached at 1.87 eV along a, 1.47 eV along b and 1.85 eV along c.", "Up to 8 eV, the mean ε₂, smoothed by 0.1 eV, has peaks of 4.7 at 2.6 eV, 12 at 4.4 eV and 11 at 5.5 eV.", "Light of 589 nm lies above the direct gap, so the index there is the real part of a complex one, which we haven't tested and which can change fast with the wavelength. The mean index rises by 0.2464 from 656 to 486 nm, for an Abbe number of 9.2, which doesn't count, since the crystal absorbs at or near those wavelengths.", "Sunlight (AM1.5G) offers 56.1 mA/cm² above the band gap of 0.77 eV, of which a film 500 nm thick on a mirror, with no reflection at its front, absorbs 25.8 by direct transitions. With only the radiative loss of a perfect absorber with that gap, a film's efficiency would be 11.2%. That is as uncertain as the absorption near the edge.", "The shift exceeds the gap that it corrects, so the strength of the absorption near the edge is uncertain. Local fields would lower the index and the absorption most for light polarised perpendicular to its chains. If p, d or f levels of Te form a band edge, spin–orbit coupling mixes them, which can brighten a weak or forbidden transition, though not one that parity forbids, and can shrink the spread between polarisations.", "Spin–orbit coupling, which is left out, narrows the band gap by 0.17 eV, but hardly changes the least direct one.", "The onsets share the error of HSE06's gap. In our tests on 27 semiconductors to which it gave under 1 eV, HSE06 missed the measured gap by 0.2 eV on average.", "The remaining notes are on the crystal's structure and ground state.", "The crystal lies 32 meV per atom above another structure of this formula, one built by analogy with a form of SiS₂, in space group P2_1/c, whose strongest bonds, judged by their lengths, form a three-dimensional network.", "In r²SCAN+rVV10, a gap as narrow as this crystal's is often half the real one, or less."]}, "run_times": {"this_property": ["HSE06 single point with band energies (6 atoms, 75 k-points, bands at 4 k-points): 14 s on 16 vCPUs (AMD EPYC).", "r²SCAN+rVV10 single point with independent-particle optics (6 atoms, 180 k-points, 90-point k-mesh for the optics, 72 bands, k·p interpolation between the k-points): 35 s on 4 vCPUs (AMD EPYC).", "r²SCAN+rVV10 single point with independent-particle optics (6 atoms, 180 k-points, 1 k-point for the optics, 9 empty bands): 22 s on 4 vCPUs (AMD EPYC).", "Together these used 7.5 vCPU-minutes."]}}